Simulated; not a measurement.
{"material": "SrSnO₃/LaScO₃ on K₀.₅Na₀.₅Ta₀.₂₅Nb₀.₇₅O₃(001)", "family": "junctions of perovskite oxides", "design": {"substrate": "K0.5Na0.5Ta0.25Nb0.75O3", "face": "001", "first": "SrSnO3", "second": "LaScO3"}, "junction": "SrSnO₃/LaScO₃ on K₀.₅Na₀.₅Ta₀.₂₅Nb₀.₇₅O₃(001)", "structure": "perovskite", "substrate": "K₀.₅Na₀.₅Ta₀.₂₅Nb₀.₇₅O₃", "face": "(001)", "method": {"program": "dft", "version": "0.2.0 for most permittivities and relaxations of superlattices", "settings": "PAW at 520 eV. Each layer is relaxed in r²SCAN as a strained bulk crystal. Its band edges are those of a dielectric-dependent hybrid, which is PBE0 with its share of exact exchange set once to the inverse of the layer's electronic permittivity in r²SCAN. r²SCAN adds the shifts from a finer k-mesh and from spin–orbit coupling. The potentials at the atoms of an r²SCAN superlattice line up the two layers, whose middles are held while the interfaces relax, and the barriers are the mean of its two interfaces'."}, "check_against_measurements": {"summary": "The barrier for holes was compared with five measured junctions (Schafranek et al., 2011; Treske et al., 2015; Baniecki et al., 2017; Kim et al., 2019; Hoffmann et al., 2026), which are too few for a verdict. Two of the five are photoemission values that their authors think 0.3 and 0.4 eV too small, and two more junctions were left out since laboratories disagree. Its mean error was 0.58 eV in a value, more than the measured values' mean size of 0.34 eV, and 0.43 eV in a change between two junctions, which beats predicting no change (0.73 eV) only through one of the five. Two barriers calculated as 1.1 eV were measured as 0.16 and 0.30 eV, and one calculated as −0.54 eV as 0.15 eV. HSE06, which hadn't been chosen beforehand, did better on the same five, with 0.37 eV in a value and 0.16 eV in a change. The barrier for electrons did worse than predicting no change, with a mean error of 1.2 eV on six junctions, whose values were derived from valence offsets and gaps, or from tunnelling fits that their authors call underestimates (Kim et al., 2017 and 2019; Cho et al., 2021). Alloys and the gaps are unchecked.", "properties": {"barrier for holes": {"bar": "missed, with too few cases, an error in a change of 0.43 eV, against a bar of 0.35 and 0.73 for predicting no change, and an error in a value of 0.58 eV, against a bar of 0.17", "least_change_taken_as_resolved": "0.75 eV"}}, "failed": {"barrier for electrons": "an error in a change of 0.83 eV, against a bar of 0.13 and 0.27 for predicting no change"}}, "warnings": "An alloy is one small ordered cell, the interfaces are undoped, and the atoms don't vibrate. Whether a layer could be grown, or would relax its strain, separate or take another structure, is untested. Each bulk layer keeps a centre of inversion, so a ferroelectric is calculated unpolarised. The superlattice's free planes can polarise. In five junctions with a titanate, barring their moves in the plane changed the r²SCAN line-up by up to 0.05 eV. Relaxed in the DFT code's r²SCAN, eleven alloys' lattice constants lay from 0.1% below to 0.8% above the interpolated ones, so an alloy's strains can be out by that much. Two B cations in equal amounts are in rock-salt order, whose gap may be far from a random alloy's. The layers share an AO plane at one interface and a BO₂ plane at the other, and the barriers are the mean of the two. Those planes leave no charge even where the cations' valences differ, so any electron gas is left out.", "definitions": "The barrier for electrons is the second layer's conduction edge less the first's, and that for holes is the first's valence edge less the second's. Of the four methods, the last is the result, and the only one that the check against measurements speaks of. The substrate only sets the lattice in the plane. Strain is positive under tension, against a lattice that in an alloy is interpolated linearly between calculated ones.", "barriers_from_the_first_layer_into_the_second_eV": {"r²SCAN": {"electrons": 2.127, "holes": -0.514}, "HSE06": {"electrons": 2.612, "holes": -0.616}, "dielectric-dependent hybrid": {"electrons": 2.472, "holes": -0.866}, "that hybrid with spin–orbit coupling": {"electrons": 2.474, "holes": -0.873}}, "calculated_alignment": "staggered (type II)", "layers": [{"material": "SrSnO₃", "is_an_ordered_model_of_an_alloy": false, "strains_along_the_cell_vectors_in_the_plane_percent": [-2.67, -2.67], "principal_strains_in_the_plane_percent": [-2.67, -2.67], "strain_along_the_growth_percent": 2.97, "mean_bonds_A": {"Sn–O": 2.042}, "mean_B_O_B_angles_degrees": {"in the plane": 153.9, "across the plane": 180.0}, "electronic_permittivity_r2scan": 3.93, "share_of_exact_exchange": 0.255, "orbitals_of_the_edges_r2scan": {"valence": {"O 2p": 0.986, "Sr 4p": 0.009}, "conduction": {"O 2s": 0.256, "O 2p": 0.146, "Sn 5s": 0.51, "Sr 4s": 0.007, "Sr 5s": 0.081}}, "gap_eV": {"r²SCAN": 2.886, "HSE06": 3.829, "dielectric-dependent hybrid": 4.607, "that hybrid with spin–orbit coupling": 4.612}, "structure_before_relaxing_A": {"symbols": ["O", "O", "O", "O", "O", "O", "O", "O", "O", "O", "O", "O", "Sn", "Sn", "Sn", "Sn", "Sr", "Sr", "Sr", "Sr"], "cell": [[5.57, 0.0, 0.0], [0.0, 5.57, 0.0], [0.0, 0.0, 8.226675]], "positions": [[1.25325, 1.53175, -0.205655], [4.03825, 1.25325, 0.205655], [1.53175, 4.31675, -0.205655], [4.31675, 4.03825, 0.205655], [0.278516, 0.0, 2.056669], [2.506484, 2.785, 2.056669], [1.53175, 1.25325, 4.318993], [4.31675, 1.53175, 3.907682], [1.25325, 4.03825, 4.318993], [4.03825, 4.31675, 3.907682], [-0.278516, 0.0, 6.170006], [3.063516, 2.785, 6.170006], [0.0, 0.0, 0.0], [2.785, 2.785, 0.0], [0.0, 0.0, 4.113337], [2.785, 2.785, 4.113337], [2.785, 0.0, 2.056669], [0.0, 2.785, 2.056669], [2.785, 0.0, 6.170006], [0.0, 2.785, 6.170006]]}, "structure_after_relaxing_A": {"symbols": ["O", "O", "O", "O", "O", "O", "O", "O", "O", "O", "O", "O", "Sn", "Sn", "Sn", "Sn", "Sr", "Sr", "Sr", "Sr"], "cell": [[5.57, 0.0, 0.0], [0.0, 5.57, 0.0], [0.0, 0.000149, 8.334598]], "positions": [[1.069751, 1.715402, 8.334984], [3.854751, 1.069747, -0.000386], [1.715249, 4.500402, 8.334984], [4.500249, 3.854747, -0.000386], [-0.000754, 3.7e-05, 2.083649], [2.785754, 2.785037, 2.083649], [1.715249, 1.069822, 4.166913], [4.500249, 1.715327, 4.167685], [1.069751, 3.854822, 4.166913], [3.854751, 4.500327, 4.167685], [5.570754, 0.000112, 6.250948], [2.784246, 2.785112, 6.250948], [0.0, 0.0, -0.0], [2.785, 2.785, -0.0], [0.0, 7.5e-05, 4.167299], [2.785, 2.785075, 4.167299], [2.785231, 3.7e-05, 2.083649], [-0.000231, 2.785037, 2.083649], [2.784769, 0.000112, 6.250948], [0.000231, 2.785112, 6.250948]]}}, {"material": "LaScO₃", "is_an_ordered_model_of_an_alloy": false, "strains_along_the_cell_vectors_in_the_plane_percent": [-2.84, -2.84], "principal_strains_in_the_plane_percent": [-2.84, -2.84], "strain_along_the_growth_percent": 2.47, "mean_bonds_A": {"Sc–O": 2.081}, "mean_B_O_B_angles_degrees": {"in the plane": 147.7, "across the plane": 151.7}, "electronic_permittivity_r2scan": 4.66, "share_of_exact_exchange": 0.215, "orbitals_of_the_edges_r2scan": {"valence": {"O 2p": 0.958, "Sc 3p": 0.005, "La 5p": 0.011, "La 5d": 0.019, "La 4f": 0.006}, "conduction": {"O 2p": 0.029, "Sc 3d": 0.633, "La 5d": 0.12, "La 4f": 0.217}}, "gap_eV": {"r²SCAN": 4.499, "HSE06": 5.825, "dielectric-dependent hybrid": 6.213, "that hybrid with spin–orbit coupling": 6.213}, "structure_before_relaxing_A": {"symbols": ["O", "O", "O", "O", "O", "O", "O", "O", "O", "O", "O", "O", "Sc", "Sc", "Sc", "Sc", "La", "La", "La", "La"], "cell": [[5.57, 0.0, 0.0], [0.0, 5.57, 0.0], [0.0, 0.0, 8.248524]], "positions": [[1.25325, 1.53175, -0.206231], [4.03825, 1.25325, 0.206231], [1.53175, 4.31675, -0.206231], [4.31675, 4.03825, 0.206231], [0.278476, 0.0, 2.062131], [2.506524, 2.785, 2.062131], [1.25325, 1.53175, 4.330492], [4.03825, 1.25325, 3.918031], [1.53175, 4.31675, 4.330492], [4.31675, 4.03825, 3.918031], [-0.278476, 0.0, 6.186393], [3.063476, 2.785, 6.186393], [0.0, 0.0, 0.0], [2.785, 2.785, 0.0], [0.0, 0.0, 4.124262], [2.785, 2.785, 4.124262], [2.785, 0.0, 2.062131], [0.0, 2.785, 2.062131], [2.785, 0.0, 6.186393], [0.0, 2.785, 6.186393]]}, "structure_after_relaxing_A": {"symbols": ["O", "O", "O", "O", "O", "O", "O", "O", "O", "O", "O", "O", "Sc", "Sc", "Sc", "Sc", "La", "La", "La", "La"], "cell": [[5.57, 0.0, 0.0], [0.0, 5.57, 0.0], [0.0, 0.0, 8.307308]], "positions": [[1.125863, 1.661526, 7.88217], [3.910863, 1.123474, 0.425139], [1.659137, 4.446526, 7.88217], [4.444137, 3.908474, 0.425139], [0.507436, 0.131301, 2.076827], [2.277564, 2.916301, 2.076827], [1.125863, 1.661526, 4.578793], [3.910863, 1.123474, 3.728516], [1.659137, 4.446526, 4.578793], [4.444137, 3.908474, 3.728516], [5.062564, -0.131301, 6.230481], [3.292436, 2.653699, 6.230481], [-0.0, 0.0, 0.0], [2.785, 2.785, 0.0], [0.0, 0.0, 4.153654], [2.785, 2.785, 4.153654], [2.848035, -0.208026, 2.076827], [-0.063035, 2.576974, 2.076827], [2.721965, 0.208026, 6.230481], [0.063035, 2.993026, 6.230481]]}}], "superlattice": {"thicknesses_A": {"LaScO₃": 22.8, "SrSnO₃": 27.1}, "atoms_held": [1, 3, 6, 8, 11, 14, 17, 20, 23, 26, 29, 31, 34, 36, 39, 42, 45, 48, 51, 53, 56, 59, 63, 66, 70, 73, 76, 79, 82, 85, 89, 92, 95, 98, 102, 105, 108, 111, 115, 118], "structure_before_relaxing_A": {"symbols": ["O", "O", "O", "O", "O", "O", "O", "O", "O", "O", "O", "O", "O", "O", "O", "O", "O", "O", "O", "O", "O", "O", "O", "O", "O", "O", "O", "O", "O", "O", "O", "O", "O", "Sc", "Sc", "Sc", "Sc", "Sc", "Sc", "Sc", "Sc", "Sc", "Sc", "Sc", "La", "La", "La", "La", "La", "La", "La", "La", "La", "La", "La", "O", "O", "O", "O", "O", "O", "O", "O", "O", "O", "O", "O", "O", "O", "O", "O", "O", "O", "O", "O", "O", "O", "O", "O", "O", "O", "O", "O", "O", "O", "O", "O", "O", "O", "O", "O", "O", "O", "O", "Sn", "Sn", "Sn", "Sn", "Sn", "Sn", "Sn", "Sn", "Sn", "Sn", "Sn", "Sn", "Sn", "Sr", "Sr", "Sr", "Sr", "Sr", "Sr", "Sr", "Sr", "Sr", "Sr", "Sr", "Sr", "Sr"], "cell": [[5.57, 0.0, 0.0], [0.0, 5.57, 0.0], [0.0, 0.000484, 49.93254]], "positions": [[1.125863, 1.66201, 49.507402], [1.125863, 1.661526, 7.88217], [1.125863, 1.661526, 16.189478], [3.910863, 1.123474, 8.732447], [3.910863, 1.123474, 17.039755], [1.659137, 4.44701, 49.507402], [1.659137, 4.446526, 7.88217], [1.659137, 4.446526, 16.189478], [4.444137, 3.908474, 8.732447], [4.444137, 3.908474, 17.039755], [0.507436, 0.131301, 2.076827], [0.507436, 0.131301, 10.384135], [0.507436, 0.131301, 18.691443], [2.277564, 2.916301, 2.076827], [2.277564, 2.916301, 10.384135], [2.277564, 2.916301, 18.691443], [1.125863, 1.661526, 4.578793], [1.125863, 1.661526, 12.886101], [1.125863, 1.661526, 21.193409], [3.910863, 1.123474, 3.728516], [3.910863, 1.123474, 12.035824], [3.910863, 1.123474, 20.343132], [1.659137, 4.446526, 4.578793], [1.659137, 4.446526, 12.886101], [1.659137, 4.446526, 21.193409], [4.444137, 3.908474, 3.728516], [4.444137, 3.908474, 12.035824], [4.444137, 3.908474, 20.343132], [5.062564, 5.438699, 6.230481], [5.062564, 5.438699, 14.537789], [3.292436, 2.653699, 6.230481], [3.292436, 2.653699, 14.537789], [3.292436, 2.653699, 22.845097], [0.0, -0.0, -0.0], [0.0, 5.57, 8.307308], [0.0, 5.57, 16.614616], [2.785, 2.785, 8.307308], [2.785, 2.785, 16.614616], [0.0, 5.57, 4.153654], [0.0, 5.57, 12.460962], [0.0, 5.57, 20.76827], [2.785, 2.785, 4.153654], [2.785, 2.785, 12.460962], [2.785, 2.785, 20.76827], [2.848035, 5.361974, 2.076827], [2.848035, 5.361974, 10.384135], [2.848035, 5.361974, 18.691443], [5.506965, 2.576974, 2.076827], [5.506965, 2.576974, 10.384135], [5.506965, 2.576974, 18.691443], [2.721965, 0.208026, 6.230481], [2.721965, 0.208026, 14.537789], [0.063035, 2.993026, 6.230481], [0.063035, 2.993026, 14.537789], [0.063035, 2.993026, 22.845097], [1.069751, 1.71529, 24.929133], [1.069751, 1.715439, 33.263731], [1.069751, 1.715588, 41.598329], [3.854751, 1.069784, 24.928361], [3.854751, 1.069933, 33.262959], [3.854751, 1.070082, 41.597557], [3.854751, 1.070231, 49.932155], [1.715249, 4.50029, 24.929133], [1.715249, 4.500439, 33.263731], [1.715249, 4.500588, 41.598329], [4.500249, 3.854784, 24.928361], [4.500249, 3.854933, 33.262959], [4.500249, 3.855082, 41.597557], [4.500249, 3.855231, 49.932155], [5.569246, 5.570074, 27.012396], [5.569246, 5.570223, 35.346994], [5.569246, 5.570372, 43.681592], [2.785754, 2.785074, 27.012396], [2.785754, 2.785223, 35.346994], [2.785754, 2.785372, 43.681592], [1.715249, 1.069859, 29.09566], [1.715249, 1.070008, 37.430258], [1.715249, 1.070157, 45.764856], [4.500249, 1.715364, 29.096432], [4.500249, 1.715513, 37.43103], [4.500249, 1.715662, 45.765628], [1.069751, 3.854859, 29.09566], [1.069751, 3.855008, 37.430258], [1.069751, 3.855157, 45.764856], [3.854751, 4.500364, 29.096432], [3.854751, 4.500513, 37.43103], [3.854751, 4.500662, 45.765628], [0.000754, 5.57, 22.845097], [0.000754, 5.570149, 31.179695], [0.000754, 5.570298, 39.514293], [0.000754, 5.570447, 47.848891], [2.784246, 2.785149, 31.179695], [2.784246, 2.785298, 39.514293], [2.784246, 2.785447, 47.848891], [0.0, 5.570037, 24.928747], [0.0, 5.570186, 33.263345], [0.0, 5.570335, 41.597943], [2.785, 2.785037, 24.928747], [2.785, 2.785186, 33.263345], [2.785, 2.785335, 41.597943], [2.785, 2.785, 0.0], [0.0, 5.570112, 29.096046], [0.0, 5.570261, 37.430644], [0.0, 5.57041, 45.765242], [2.785, 2.785112, 29.096046], [2.785, 2.785261, 37.430644], [2.785, 2.78541, 45.765242], [2.785231, 5.570074, 27.012396], [2.785231, 5.570223, 35.346994], [2.785231, 5.570372, 43.681592], [5.569769, 2.785074, 27.012396], [5.569769, 2.785223, 35.346994], [5.569769, 2.785372, 43.681592], [2.784769, 5.57, 22.845097], [2.784769, 5.570149, 31.179695], [2.784769, 5.570298, 39.514293], [2.784769, 5.570447, 47.848891], [0.000231, 2.785149, 31.179695], [0.000231, 2.785298, 39.514293], [0.000231, 2.785447, 47.848891]]}, "structure_after_relaxing_A": {"symbols": ["O", "O", "O", "O", "O", "O", "O", "O", "O", "O", "O", "O", "O", "O", "O", "O", "O", "O", "O", "O", "O", "O", "O", "O", "O", "O", "O", "O", "O", "O", "O", "O", "O", "Sc", "Sc", "Sc", "Sc", "Sc", "Sc", "Sc", "Sc", "Sc", "Sc", "Sc", "La", "La", "La", "La", "La", "La", "La", "La", "La", "La", "La", "O", "O", "O", "O", "O", "O", "O", "O", "O", "O", "O", "O", "O", "O", "O", "O", "O", "O", "O", "O", "O", "O", "O", "O", "O", "O", "O", "O", "O", "O", "O", "O", "O", "O", "O", "O", "O", "O", "O", "Sn", "Sn", "Sn", "Sn", "Sn", "Sn", "Sn", "Sn", "Sn", "Sn", "Sn", "Sn", "Sn", "Sr", "Sr", "Sr", "Sr", "Sr", "Sr", "Sr", "Sr", "Sr", "Sr", "Sr", "Sr", "Sr"], "cell": [[5.57, 0.0, 0.0], [0.0, 5.57, 0.0], [0.0, 0.000484, 49.93254]], "positions": [[1.066012, 1.723026, 49.753277], [1.125863, 1.661526, 7.88217], [1.12499, 1.66681, 16.187997], [3.910863, 1.123474, 8.732447], [3.90467, 1.125634, 17.041938], [1.739174, 4.491508, 49.762505], [1.659137, 4.446526, 7.88217], [1.656896, 4.451897, 16.190689], [4.444137, 3.908474, 8.732447], [4.44566, 3.914061, 17.050879], [0.446857, 0.107539, 2.091727], [0.507436, 0.131301, 10.384135], [0.489755, 0.145703, 18.690405], [2.34249, 2.866149, 2.083581], [2.277564, 2.916301, 10.384135], [2.296614, 2.915759, 18.687201], [1.115957, 1.666515, 4.560226], [1.125863, 1.661526, 12.886101], [1.062017, 1.728806, 21.121962], [3.895229, 1.103455, 3.746543], [3.910863, 1.123474, 12.035824], [3.896645, 1.129806, 20.368709], [1.673824, 4.451859, 4.550505], [1.659137, 4.446526, 12.886101], [1.634121, 4.441511, 21.091322], [4.458566, 3.883956, 3.747398], [4.444137, 3.908474, 12.035824], [4.453324, 3.903402, 20.437679], [5.064878, 5.432388, 6.233099], [5.062564, 5.438699, 14.537789], [3.288963, 2.650564, 6.232413], [3.292436, 2.653699, 14.537789], [3.191042, 2.748299, 22.883958], [0.041583, -0.025418, -0.041151], [0.0, 5.57, 8.307308], [-0.005602, 5.578815, 16.615802], [2.785, 2.785, 8.307308], [2.786971, 2.790661, 16.616932], [-0.012442, 5.56015, 4.154665], [0.0, 5.57, 12.460962], [0.019998, 5.591229, 20.758311], [2.800416, 2.777549, 4.171522], [2.785, 2.785, 12.460962], [2.756934, 2.793761, 20.757808], [2.810205, 5.369676, 2.075033], [2.848035, 5.361974, 10.384135], [2.836357, 5.376141, 18.708636], [5.51701, 2.559242, 2.073346], [5.506965, 2.576974, 10.384135], [5.506218, 2.597284, 18.716582], [2.721684, 0.201529, 6.228324], [2.721965, 0.208026, 14.537789], [0.06452, 2.988556, 6.228701], [0.063035, 2.993026, 14.537789], [0.041088, 3.014529, 22.757065], [1.099767, 1.721063, 24.653875], [1.069751, 1.715439, 33.263731], [1.065638, 1.721592, 41.570018], [3.874592, 1.117001, 25.172157], [3.854751, 1.069933, 33.262959], [3.860869, 1.078056, 41.616582], [3.903387, 1.140051, 50.287048], [1.658312, 4.464065, 24.681417], [1.715249, 4.500439, 33.263731], [1.719191, 4.506696, 41.57143], [4.495261, 3.895995, 25.152566], [4.500249, 3.854933, 33.262959], [4.494566, 3.863776, 41.617562], [4.413131, 3.896309, 50.297263], [5.791141, 5.613447, 27.00074], [5.569246, 5.570223, 35.346994], [5.659499, 5.559254, 43.684649], [2.576783, 2.818201, 27.002618], [2.785754, 2.785223, 35.346994], [2.696674, 2.771548, 43.676479], [1.727444, 1.057435, 29.174838], [1.715249, 1.070008, 37.430258], [1.694346, 1.09923, 45.857473], [4.479507, 1.684136, 29.015489], [4.500249, 1.715513, 37.43103], [4.504489, 1.722278, 45.660583], [1.068305, 3.84516, 29.171085], [1.069751, 3.855008, 37.430258], [1.101872, 3.878497, 45.851592], [3.887416, 4.466723, 29.010487], [3.854751, 4.500513, 37.43103], [3.849194, 4.500868, 45.660968], [-0.332003, 5.491987, 22.887742], [-0.056002, 5.579655, 31.17492], [0.000754, 5.570298, 39.514293], [-0.205063, 5.539866, 47.828469], [2.844688, 2.797248, 31.174597], [2.784246, 2.785298, 39.514293], [3.015197, 2.749554, 47.854071], [-0.022268, 5.606255, 24.923808], [0.0, 5.570186, 33.263345], [0.004813, 5.574894, 41.601154], [2.818176, 2.812406, 24.922702], [2.785, 2.785186, 33.263345], [2.780642, 2.789575, 41.598453], [2.752813, 2.767006, -0.011733], [0.018726, 5.562116, 29.089608], [0.0, 5.570261, 37.430644], [-0.01279, 5.573342, 45.773778], [2.775038, 2.774647, 29.089133], [2.785, 2.785261, 37.430644], [2.801294, 2.78832, 45.758672], [2.772674, 5.533804, 27.029338], [2.785231, 5.570223, 35.346994], [2.764794, 5.595612, 43.678862], [5.590207, 2.756867, 27.026971], [5.569769, 2.785223, 35.346994], [5.591748, 2.811338, 43.67757], [2.747592, 5.757017, 22.786906], [2.808418, 5.541295, 31.184095], [2.784769, 5.570298, 39.514293], [2.803831, 5.584235, 47.828222], [-0.017721, 2.759424, 31.183396], [0.000231, 2.785298, 39.514293], [-0.004447, 2.793163, 47.820564]]}}, "run_times": ["r²SCAN relaxation of a strained layer in the DFT code, 4 runs (20 atoms): 40 to 147 s each on 16 vCPUs (AMD EPYC, Intel Xeon).", "r²SCAN bands and permittivity of a strained layer in the DFT code, 2 runs (20 atoms): 48 to 67 s each on 16 vCPUs (AMD EPYC).", "r²SCAN, HSE06, dielectric-dependent hybrid and spin–orbit levels of a strained layer in the DFT code, 2 runs (20 atoms): 119 to 125 s each on 16 vCPUs (AMD EPYC).", "r²SCAN relaxation of the superlattice (120 atoms): 732 s on 16 vCPUs (Intel Xeon)."]}